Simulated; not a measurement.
{"formula": "MgTeO4", "space_group": "Pbcn", "property": "refractive index and optical absorption", "method": {"name": "r²SCAN by independent particles, moved to HSE06's gap, without excitons, local fields, phonons or spin–orbit coupling", "program": "dft", "known_error": "In our tests on 54 crystals with direct gaps over 1.2 eV, it missed the refractive index measured below the gap by 3% on average, while Abbe numbers were about a quarter too high, and absorption near the edge was often only half the measured."}, "notes": ["If p, d or f levels of Te form a band edge, spin–orbit coupling mixes them, which can brighten a weak or forbidden transition, though not one that parity forbids, and can shrink the spread between polarisations.", "The onsets share the error of HSE06's gap. In our tests on 150 semiconductors to which it gave 1 to 4 eV, HSE06 missed the measured gap by 0.3 eV on average, and was up to about 1 eV too narrow in ionic ones.", "The remaining notes are on the crystal's structure and ground state.", "The gap in r²SCAN is typically 20 to 30% too narrow, by our tests."], "values": {"refractive_index_at_long_wavelengths": 1.86, "electronic_permittivity": 3.45, "refractive_index_at_589_nm": 1.89, "refractive_index_at_589_nm_by_polarisation": {"along a": 1.84, "along b": 1.92, "along c": 1.91}, "birefringence_at_long_wavelengths": 0.082, "birefringence_at_589_nm": 0.085, "abbe_number": 37, "onset_of_direct_absorption_at_1_per_μm_eV": 4.2, "onset_above_band_gap_eV": 0.31, "onset_of_direct_absorption_at_10_per_μm_eV": 4.96, "direct_absorption_at_589_nm_per_μm": 0, "efficiency_of_an_ideal_solar_cell_0.5_μm_thick_by_direct_absorption_percent": 0.0}, "structure": {"cell": {"a": 4.657, "b": 11.904, "c": 4.932}, "sites": [["Mg", "4c", 0, 0.174, 0.25], ["Te", "4c", 0, 0.4231, 0.25], ["O", "8d", 0.2277, 0.4515, 0.5764], ["O", "8d", 0.2301, 0.3153, 0.0922]], "relaxed_in": "r²SCAN", "starting_structure": "a guess, made by putting other elements into another crystal's structure, and relaxing or resizing it with learned potentials"}, "ground_state": {"method": "r²SCAN", "program": "dft", "energy_above_hull_meV_per_atom": 35, "magnetic_order": "none"}, "notes_on_the_results": {"notes": ["Every transition is moved up by 1.12 eV, which makes the least direct gap 3.91 eV, as in HSE06. The band gap in HSE06 is 3.89 eV, and without phonons nothing is absorbed between the two.", "The transition across r²SCAN's least direct gap, at Γ, is forbidden or nearly so: its Kane energy 2|p|²/m is under 0.01 eV. The first transition at that point whose mean Kane energy is 1 eV or more lies 0.24 eV higher.", "Some polarisation reaches 1 per μm at 4.15 eV, and at 4.75 eV all of them do, a spread of 0.61 eV. By axis, it is first reached at 4.15 eV along a, 4.75 eV along b and 4.32 eV along c.", "Up to 11 eV, the mean ε₂, smoothed by 0.1 eV, has peaks of 2.0 at 6.3 eV and 5.2 at 10.5 eV.", "The remaining notes are on the crystal's structure and ground state.", "The crystal lies 35 meV per atom above another structure of this formula, one from the Materials Project in space group P2/c."]}, "run_times": {"this_property": ["HSE06 single point with band energies (24 atoms, 36 k-points, bands at 6 k-points): 18 s on 16 vCPUs (AMD EPYC).", "r²SCAN single point with independent-particle optics (24 atoms, 60 k-points, 30-point k-mesh for the optics, 164 bands, k·p interpolation between the k-points): 1.9 min on 4 vCPUs (Intel Xeon).", "r²SCAN single point with independent-particle optics (24 atoms, 60 k-points, 1 k-point for the optics, 36 empty bands): 25 s on 4 vCPUs (Intel Xeon).", "Together these used 14 vCPU-minutes."]}}